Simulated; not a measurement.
{"material": "amorphous As₇Se₉₃", "nominal_atomic_percent": {"As": 7.0, "Se": 93.0}, "how_its_cells_were_made": "A learned potential (a NEP) cooled 6 melts of about 101 atoms (starting temperature 1200 K) at 0.7 K/ps, under 0.3 GPa, and another, PET-MAD, annealed them. VASP, in r²SCAN+rVV10 without spin, then relaxed each glass's atoms and volume at 0 K. The melts were cooled under a load, which was chosen to bring six trial glasses near their measured densities. So fast a quench leaves more disorder than a real glass has, and the composition may really crystallise or unmix.", "cell": "Number 3 of 6. One cell's values scatter about the glass's.", "atoms_in_the_cell": {"As": 8, "Se": 95}, "structure": {"method": "A learned potential's quench, last relaxed in r²SCAN+rVV10 by our DFT code.", "cubic_cell_side_angstrom": 14.73, "positions_angstrom": {"As": [[0.86, 11.2, 8.42], [12.15, 10.79, 6.94], [10.65, 7.36, 4.18], [7.17, 10.77, 12.0], [14.41, 6.81, 7.44], [3.15, 12.42, 12.55], [9.76, 2.92, 1.62], [1.85, 2.87, 0.66]], "Se": [[8.77, 5.83, 4.1], [8.82, 0.16, 10.67], [9.54, 14.29, 12.89], [4.62, 5.79, 4.96], [11.89, 1.89, 11.63], [3.04, 10.25, 8.09], [2.1, 6.78, 0.55], [1.36, 13.2, 7.18], [8.63, 8.79, 11.82], [9.68, 11.59, 9.08], [10.23, 13.93, 9.13], [7.76, 0.71, 13.88], [2.46, 11.67, 4.23], [12.1, 6.2, 6.96], [3.07, 10.78, 2.12], [2.5, 13.94, 3.65], [13.86, 7.5, 9.71], [2.49, 7.94, 10.9], [5.67, 13.86, 10.49], [5.2, 0.02, 5.84], [2.66, 7.95, 8.56], [1.3, 6.89, 4.26], [0.58, 7.62, 2.12], [4.36, 5.26, 12.72], [0.4, 3.73, 5.87], [8.69, 2.85, 14.12], [11.4, 0.21, 1.01], [1.71, 1.88, 5.48], [5.33, 10.24, 2.5], [6.12, 10.44, 14.17], [3.67, 2.53, 9.38], [11.3, 11.42, 12.81], [12.37, 13.16, 6.44], [2.36, 8.62, 5.34], [0.48, 1.05, 10.42], [11.34, 7.97, 1.98], [11.86, 10.74, 9.34], [6.27, 3.39, 6.92], [13.43, 0.42, 14.55], [5.94, 4.76, 11.03], [4.66, 8.12, 11.76], [3.92, 2.29, 14.25], [2.01, 2.67, 11.09], [12.08, 2.98, 3.89], [4.39, 4.7, 7.09], [9.71, 11.97, 4.76], [6.42, 12.63, 8.59], [12.32, 5.54, 12.66], [9.34, 3.08, 8.53], [12.19, 2.35, 6.13], [10.51, 5.54, 14.25], [14.01, 14.09, 7.84], [12.52, 5.89, 4.62], [13.08, 2.54, 13.58], [1.95, 13.89, 14.03], [6.56, 12.63, 0.07], [0.14, 14.42, 3.38], [6.37, 1.35, 2.55], [8.79, 12.31, 0.99], [5.61, 5.25, 0.0], [12.34, 9.35, 12.95], [5.61, 2.46, 10.69], [3.52, 2.6, 4.0], [8.0, 4.83, 7.76], [13.96, 9.73, 14.66], [7.78, 7.59, 9.98], [3.71, 0.15, 0.48], [5.8, 14.12, 3.64], [12.11, 5.91, 1.17], [1.08, 11.38, 11.92], [14.39, 9.96, 6.71], [8.33, 10.06, 4.99], [7.28, 9.06, 8.28], [5.26, 10.21, 10.68], [7.14, 14.33, 7.14], [2.55, 4.15, 2.59], [1.2, 9.55, 13.42], [5.63, 7.92, 2.41], [9.07, 8.61, 6.66], [14.3, 12.62, 1.99], [9.69, 10.63, 14.47], [8.37, 4.91, 1.98], [11.51, 7.36, 9.76], [4.76, 8.03, 5.39], [11.86, 0.54, 3.29], [6.53, 7.41, 0.2], [3.31, 13.75, 10.54], [8.77, 1.11, 2.86], [1.04, 4.9, 14.31], [13.38, 2.48, 9.91], [0.76, 4.67, 8.06], [11.24, 5.16, 10.64], [13.36, 11.01, 3.41], [9.94, 1.8, 6.67], [11.04, 11.18, 2.94]]}}, "density": {"method": "The volume that VASP's r²SCAN+rVV10 gave after the learned potential's quench.", "known_error": "It was about 4% under the measured density in 32 chalcogenide glasses and films.", "g_per_cm3": 4.21}, "thermal_conductivity": {"method": "Calculated by the harmonic theory of Allen and Feldman, in r²SCAN+rVV10 without spin, by our plane-wave PAW DFT code. That relaxed the cell's atoms again at its volume, to 0.003 eV/Å, and found its force constants by perturbation theory, at 300 eV and Γ. They were interpolated to 4×4×4 wavevectors, with the long-ranged forces of the Born charges. A mode's diffusivity sums its couplings to the others by the heat flux, and we gave that sum's delta function a Gaussian's standard deviation of 0.33 meV, which is four spacings of the lower half of the modes. The modes have Bose–Einstein statistics, and the structure is frozen at every temperature. Anharmonicity, the long free paths of sound waves, any electrons' heat and a film's interfaces are left out.", "known_error": "It usually reads low, and it failed its check on changes. For about 35 chalcogenide glasses and films at room temperature, it gave a median of about 0.75 of the measured value, and 0.6 to 1.15 for eight in ten. Most bulk selenides read about 0.7, as did Ge₂Sb₂Te₅, the best-measured film, while one laboratory's films and two Te-rich glasses mostly read high. It followed the changes among bulk Ge–Ga–Se glasses, but among like tellurides it did worse than assuming none. Other temperatures are unchecked, and many such glasses soften or crystallise below 600 K.", "at_300_k_w_per_m_k": 0.145, "along_x_y_and_z_at_300_k_w_per_m_k": [0.128, 0.133, 0.174], "by_temperature_w_per_m_k": {"100 K": 0.134, "150 K": 0.14, "200 K": 0.143, "250 K": 0.144, "300 K": 0.145, "400 K": 0.146, "500 K": 0.146, "600 K": 0.146}}, "dielectric_response": {"method": "Perturbation theory in r²SCAN+rVV10 by our DFT code, on one shifted k-point, with the ions' part from the harmonic modes at Γ. One soft mode can dominate that part in a cell.", "known_error": "These weren't checked against measurements, and defect levels in a quenched cell's gap can inflate them. In 99 chalcogenide cells the electronic constant was a median 6% above that of a method in VASP, and the static one 9%.", "electronic_dielectric_constant": 7.58, "static_dielectric_constant": 9.31, "mean_born_charges_e": {"As": 1.61, "Se": -0.14}}, "run_times": ["r²SCAN+rVV10 relaxation, perturbation theory with a field and Allen–Feldman sums in our DFT code (103 atoms): 3,192 s on 16 vCPUs (AMD EPYC)."]}